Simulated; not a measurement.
{"formula": "Li3Pu3VS8", "space_group": "R-3m", "property": "magnetic ground state among collinear orders", "method": {"name": "r²SCAN", "program": "dft", "known_error": "On compounds of Ce, Yb and the actinides in our tests, it told rightly whether a magnet has a net moment or is an antiferromagnet in 29 of 41, and gave moments to 30 of 43 that have no magnetic order."}, "notes": ["The moments are spins alone, and a site's is that within a sphere whose radius is about 0.4 of its atom's shortest bond.", "A label such as S1 counts that element's sites, in the structure's order.", "The values with spin–orbit coupling rest on a further run, with no atom moved and the spins started along c. All the others leave it out. A small change in an actinide's spin doesn't show that the coupling matters little.", "The polarisation is averaged over about 0.1 eV.", "A partly filled 5f shell has several states in r²SCAN, and a calculation can end in one that is up to 0.1 eV per atom above the lowest, with another gap and another ranking of the magnetic orders.", "The moments on plutonium are the spins alone, without the orbital moment, which opposes the spin and is usually as large or larger. The real moments on plutonium, and their order, may be quite different, or they may vanish. With five 5f electrons plutonium's real moment is about 1 μB at most, and with six it is zero, so a larger spin here doesn't mean a larger real moment.", "Without a U, r²SCAN can turn an insulating sulfide or selenide with moments into a metal, as r²SCAN did GaV₄S₈ in our tests, though most such metals had no gap in HSE06 either.", "r²SCAN can give a metal moments that are too large, or that the real one lacks, and can choose the wrong order."], "caution": "Some of these results are doubtful; see the notes after them.", "structure": {"cell": {"a": 7.807, "c": 18.238}, "sites": [["Li", "9d", 0.5, 0, 0.5], ["Pu", "9e", 0.5, 0, 0], ["V", "3a", 0, 0, 0], ["S", "6c", 0, 0, 0.2475], ["S", "18h", 0.1523, 0.8477, 0.0773]], "relaxed_in": "r²SCAN", "starting_structure": "a calculated one from the Alexandria database"}, "values": {"magnetic_order": "ferromagnetic", "kind_of_order_is_decided_in_this_method": false, "net_moment_μB_per_formula_unit": 16.0, "magnetisation_T": 0.58, "site_moments_μB": {"Pu": 4.51, "V": 1.77, "S1": -0.09, "S2": -0.08}, "spin_polarisation_at_fermi_level_percent": 100, "whole_band_gap_of_the_insulating_spin_eV": 2.53, "with_spin_orbit": {"sizes_of_spin_moments_μB": {"Pu": 4.32, "V": 1.8}, "net_spin_moment_μB_per_formula_unit": 15.56}, "without_it_on_the_same_k_points": {"sizes_of_spin_moments_μB": {"Pu": 4.51, "V": 1.77}, "net_spin_moment_μB_per_formula_unit": 16.0}, "list_of_orders": [{"order": "parallel spins", "energy_meV_per_magnetic_atom": 0}, {"order": "spins opposed in none of the Pu–Pu pairs at 3.90 Å, none of the Pu–V pairs at 3.90 Å and all of the Pu–Pu pairs at 6.48 Å", "energy_meV_per_magnetic_atom": 1.2}, {"order": "spins opposed in none of the Pu–Pu pairs at 3.90 Å, all of the Pu–V pairs at 3.90 Å and all of the Pu–Pu pairs at 6.48 Å", "energy_meV_per_magnetic_atom": 17.8}, {"order": "Pu opposed to V (spins opposed in none of the Pu–Pu pairs at 3.90 Å, all of the Pu–V pairs at 3.90 Å and none of the Pu–Pu pairs at 6.48 Å)", "energy_meV_per_magnetic_atom": 88}]}, "ground_state": {"method": "r²SCAN", "program": "dft", "energy_above_hull_meV_per_atom": 29}, "notes_on_the_results": {"notes": ["By their coarse meshes of k-points, the list's energies can be several meV off.", "The magnetic order is undecided, since the lowest states are too close to rank with confidence. One of them has opposed spins and no net moment, and the values are for another.", "This is the lowest state found from ten collinear starts. The list's distances and energies, per Pu or V atom, are from rougher runs with fewer k-points, on the structure relaxed from parallel spins. With the full k-points, and relaxed only where that promised a gain, the best other state lies 1.2 meV per Pu or V atom higher. The list leaves out further states, from +39 up.", "The V ions lie on a symmetry axis and, by a rough count from the net moment, may have their d level partly filled, and no run started from a Jahn–Teller distortion that alternates from ion to ion. So r²SCAN could have missed a gap that needs such a distortion, or an order of the orbitals or charges.", "It is a half-metal, with its gap in the minority spin. r²SCAN puts the filled 5f levels of plutonium too high and the empty ones too low, which can close a gap, and then makes its magnetic order and spin polarisation unreliable.", "Spin–orbit coupling takes the ground state's density of states at the Fermi level from 0.49 to 0.61 per eV per atom."]}}